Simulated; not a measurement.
{"formula": "C20H22N2NiO10S2", "space_group": "P-1", "property": "refractive index and optical absorption", "method": {"name": "r²SCAN+rVV10 by independent particles, moved to HSE06's gap, without excitons, local fields, phonons or spin–orbit coupling", "program": "dft", "known_error": "We have no test on magnets, and in our tests on 54 other crystals with direct gaps over 1.2 eV, it missed the refractive index measured below the gap by 3% on average."}, "notes": ["In a magnet one shift for all transitions is crude, and those within an ion's own shell, which colour many such crystals, are missing. Local fields would lower the index and the absorption most for light polarised perpendicular to its chains.", "The onsets share the error of HSE06's gap. In our tests on 44 magnetic insulators of 3d metals, HSE06 missed the measured gap, mostly an edge of absorption, by 0.7 eV on average, and was usually too wide.", "Coordinates of k are in the reciprocal axes of the conventional cell.", "The remaining notes are on the crystal's structure and ground state.", "Without a U, the gap in r²SCAN+rVV10 of a compound with moments on an open d shell can be several times too narrow.", "r²SCAN+rVV10 can choose the wrong magnetic order, or give one to a crystal that really has none."], "caution": "The crystal's structure or ground state is in some doubt; see the notes after the results.", "structure": {"cell": {"a": 8.264, "b": 8.543, "c": 9.072, "alpha": 101.6, "beta": 90.37, "gamma": 117.93}, "sites": [["N", "2i", 0.0077, 0.8222, 0.8174], ["H", "2i", 0.068, 0.066, 0.3331], ["H", "2i", 0.0712, 0.2798, 0.5608], ["H", "2i", 0.0841, 0.4653, 0.7377], ["H", "2i", 0.0847, 0.6914, 0.9493], ["H", "2i", 0.202, 0.333, 0.9449], ["H", "2i", 0.2502, 0.1877, 0.8564], ["H", "2i", 0.2516, 0.952, 0.1369], ["H", "2i", 0.3369, 0.0735, 0.0198], ["H", "2i", 0.3954, 0.8563, 0.4716], ["H", "2i", 0.4593, 0.4275, 0.1852], ["H", "2i", 0.468, 0.7738, 0.7], ["Ni", "1a", 0, 0, 0], ["C", "2i", 0.0038, 0.5685, 0.5659], ["C", "2i", 0.0337, 0.1717, 0.3236], ["C", "2i", 0.0359, 0.2933, 0.4506], ["C", "2i", 0.0504, 0.566, 0.7134], ["C", "2i", 0.0506, 0.6933, 0.8343], ["C", "2i", 0.4268, 0.6473, 0.3165], ["C", "2i", 0.429, 0.7466, 0.4617], ["C", "2i", 0.4614, 0.5027, 0.2974], ["C", "2i", 0.4666, 0.699, 0.588], ["C", "2i", 0.4986, 0.4501, 0.4262], ["O", "2i", 0.1459, 0.2072, 0.8851], ["O", "2i", 0.2521, 0.0515, 0.0974], ["O", "2i", 0.2454, 0.7752, 0.1947], ["O", "2i", 0.3307, 0.5711, 0.0247], ["O", "2i", 0.4347, 0.1219, 0.8509], ["S", "2i", 0.3864, 0.7206, 0.1581]], "relaxed_in": "r²SCAN+rVV10", "starting_structure": "a measured one from the Crystallography Open Database"}, "values": {"refractive_index_at_long_wavelengths": 1.76, "electronic_permittivity": 3.09, "refractive_index_at_589_nm": 1.81, "refractive_index_at_589_nm_by_polarisation": {"at 40° from a": 1.54, "nearly perpendicular to the ab plane": 1.9, "at 13° from b": 1.95}, "birefringence_at_long_wavelengths": 0.365, "birefringence_at_589_nm": 0.417, "abbe_number": 20, "onset_of_direct_absorption_at_1_per_μm_eV": 3.86, "onset_above_band_gap_eV": 0.4, "onset_of_direct_absorption_at_10_per_μm_eV": 3.91, "direct_absorption_at_589_nm_per_μm": 0, "efficiency_of_an_ideal_solar_cell_0.5_μm_thick_by_direct_absorption_percent": 0.2}, "ground_state": {"method": "r²SCAN+rVV10", "program": "dft", "energy_above_hull_meV_per_atom": 185, "magnetic_order": "ferromagnetic", "kind_of_order_is_decided_in_this_method": false}, "notes_on_the_results": {"notes": ["Every transition is moved up by 1.22 eV, which makes the least direct gap 3.49 eV, as in HSE06. The band gap in HSE06 is 3.46 eV, and without a phonon or the flip of a spin nothing is absorbed between the two.", "The transition across r²SCAN+rVV10's least direct gap, at the zone-boundary point k = (0.5, 0, 0), is forbidden or nearly so: its Kane energy 2|p|²/m is under 0.01 eV. The first transition at that point whose mean Kane energy is 1 eV or more lies 1.19 eV higher.", "Direct absorption that is under 1 per μm, but can still matter in a thick piece, begins at the least direct gap of 3.49 eV.", "Some polarisation reaches 1 per μm at 3.85 eV, and at 4.70 eV all of them do, a spread of 0.85 eV. The first polarisation lies at 51° from b and the last at 56° from b, 90° apart. In between, the strongest absorption falls back to 0.01 per μm, at 4.48 eV.", "Up to 10 eV, the mean ε₂, smoothed, has 6 peaks, of which the lowest in energy and the most prominent are 0.76 at 4.0 eV, 2.7 at 4.7 eV, 7.6 at 5.3 eV and 2.8 at 7.1 eV.", "The remaining notes are on the crystal's structure and ground state.", "Its volume ends 5% smaller than in the measured structure from which it began. The calculation leaves out thermal and zero-point expansion.", "The magnetic order is undecided, since the lowest states are too close to rank with confidence. The spins lie 8.3 Å or more apart and hardly couple, so they would be paramagnetic at all but the lowest temperatures."]}, "run_times": {"this_property": ["HSE06 single point with band energies (57 atoms, 18 k-points, bands at 7 k-points, spin-polarised): 93 s on 32 vCPUs (AMD EPYC).", "r²SCAN+rVV10 single point with independent-particle optics, 2 runs (57 atoms, 80 k-points, spin-polarised): 2.2 min (1 k-point for the optics, 79 empty bands) and 44 min (140 empty bands) on 16 vCPUs (AMD EPYC).", "Together these used 13 vCPU-hours."]}}